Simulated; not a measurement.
{"material": "amorphous SiO₂/largely crystalline HfO₂ with an oxide layer of 75% Ac and 25% Eu", "family": "dipole layers between amorphous silica and largely crystalline hafnia", "design": {"dopant": "Eu", "codopant": "Ac", "share": 75}, "added_cations_1e14_per_cm2": {"Ac": 5.44, "Eu": 1.81}, "method": "Learned potentials made this structure. NEP89 quenched the two films, and PET-MAD relaxed them, and then, with every mass set to 25 u, melted the middle of the stack at 5000 K, held it at 3200 K for 4.5 ps, cooled it to 1400 K in 9 ps and then to 100 K, and relaxed it. r²SCAN in VASP at 420 eV (PAW, Γ point, dipole correction) then relaxed it for up to 12 steps, towards 0.12 eV/Å. Atoms tagged 0 stayed where the potentials put them, and those tagged 2 moved as one body. A threshold shift is the vacuum step of a blank, which is the same stack with a layer of HfO₂, less this stack's. The learned potential is poor for open 4f shells, so it melted Y in place of Eu, and only the DFT relaxation tells the two apart. There Eu is trivalent, with its 4f electrons held in the core, so their levels are left out of the gap. Our DFT code has no PAW file of Eu, Gd or Yb with 4f in the core, so VASP calculated these cells. The undoped ones are our DFT code's.", "check_against_measurements": "This method missed its check: for six elements, differences between mean shifts were 0.32 V off, where 0.25 was allowed and predicting no change gives 0.44. That supports a large change's direction, and not its size. The other quantities are unchecked. No measured shift was compared for Ac. No measured shift was compared for Eu.", "limits": "There is no silicon channel, gate metal or fixed charge, and the layer was put at the interface by hand. The potentials have no explicit long-range electrostatics. PET-MAD's energies favour large dipoles more than r²SCAN's do, so it probably exaggerates differences between layers. The slab's free faces can set its gap. The melt's height is fixed by an assumed volume for each oxide, which the added thickness mostly repeats.", "note": "This is one small glass. Its step scatters from glass to glass by 0.6 to 1.2 V, depending on the layer, so only the mean of many is a prediction. A state's shares are of its weight inside VASP's PAW spheres, and another division would give other shares.", "zero_of_the_shifts": "The blank only adds HfO₂ to HfO₂, which should shift nothing, yet its vacuum step lies 0.26 ± 0.05 V from that of the stack with no layer, for an unknown cause. So the zero of these shifts is unsure by about that much, and those from the blank were mostly more negative than the measured ones.", "threshold_shift_of_all_cells_V": {"mean": -0.591, "standard_error": 0.068, "cells": 127, "mean_from_the_stack_with_no_layer": -0.326}, "r2SCAN": {"vacuum_step_hafnia_less_silica_eV": 0.196, "slab_gap_eV": 3.925, "highest_filled_state_shares": {"Si": 0.0, "O": 0.94, "Hf": 0.06, "Ac": 0.0, "Eu": 0.0}, "lowest_empty_state_shares": {"Si": 0.38, "O": 0.56, "Hf": 0.0, "Ac": 0.04, "Eu": 0.02}, "threshold_shift_V": -2.062, "largest_force_left_eV_per_angstrom": 0.13, "dopants": {"Ac": {"effective_coordination_number": 5.47, "oxygen_bond_angstrom": 2.531, "share_of_its_oxygens_on_Si": 0.58, "share_of_its_oxygens_on_Hf": 0.48}, "Eu": {"effective_coordination_number": 5.66, "oxygen_bond_angstrom": 2.328, "share_of_its_oxygens_on_Si": 0.75, "share_of_its_oxygens_on_Hf": 0.33}}, "Si_O_Si_bridges": 40, "oxygens_on_one_Si": 16, "O_O_bonds": 0}, "structure_from_the_learned_potentials": {"cell_angstrom": [10.5, 10.5, 30.0], "elements": "Si O O O O Si O Si O O O O O O O O Si O O O O Si Si O Si Si Si Si O O O O O O O O O Si O O O Si Si O O O Si O Si Si Si Si O O Si O O O O O O O Si Si O O Si Si O Si O O O O O O O Hf O O O O O O Hf Hf Hf Hf Hf Hf Hf O O Hf Hf Hf Hf Hf Hf Hf Hf Hf Hf O O O O O Hf O O O Hf O O Hf O O O O O O O O O O O O O Hf O O Hf O O O O O Hf O O O O O Ac O O O Ac Ac O O O O Ac O Eu O O O O Eu Ac Ac", "tags": "00000110011001011111111110001000100000011011111001110100100101001111111022111212111212111222212111111221221221112122111222122212221122221112211211111111111111111111", "positions_angstrom": [[9.438, 1.567, 7.427], [3.667, 6.087, 7.586], [10.252, 8.343, 5.807], [7.912, 2.169, 7.58], [0.241, 3.894, 8.708], [1.899, 0.375, 13.965], [5.792, 4.887, 13.926], [0.986, 3.529, 7.335], [6.335, 0.138, 7.342], [7.093, 5.204, 10.878], [6.654, 0.606, 11.725], [3.45, 8.221, 9.11], [4.907, 9.695, 5.45], [0.028, 0.83, 11.345], [9.073, 8.654, 8.306], [1.032, 8.374, 15.492], [0.821, 8.234, 13.906], [7.755, 2.768, 11.227], [1.474, 5.763, 10.062], [2.443, 4.596, 14.152], [9.755, 8.294, 13.503], [6.527, 6.71, 10.811], [8.218, 4.272, 11.545], [1.523, 6.825, 13.329], [0.061, 5.181, 9.708], [6.342, 1.71, 7.697], [2.511, 9.424, 8.52], [1.383, 8.343, 6.01], [0.086, 6.285, 19.599], [2.467, 2.821, 7.457], [5.47, 8.047, 7.39], [5.261, 2.635, 6.881], [8.285, 4.559, 13.193], [9.355, 0.16, 6.646], [1.267, 4.969, 6.661], [10.402, 2.577, 6.571], [9.43, 6.233, 9.047], [3.481, 10.419, 5.862], [10.253, 1.352, 8.821], [1.736, 10.298, 9.609], [5.374, 6.56, 9.626], [2.72, 5.62, 6.34], [7.168, 4.076, 14.342], [9.722, 4.713, 11.108], [6.002, 1.88, 9.297], [9.005, 0.723, 20.254], [0.878, 2.111, 11.951], [7.583, 8.795, 6.061], [6.082, 9.27, 6.526], [6.255, 1.963, 10.944], [2.946, 5.975, 13.443], [9.15, 7.807, 9.625], [2.229, 6.995, 5.576], [10.034, 9.06, 10.355], [9.071, 9.065, 6.717], [2.196, 9.582, 5.291], [2.127, 2.433, 16.353], [1.453, 8.596, 7.616], [3.56, 4.339, 5.674], [7.729, 7.722, 10.421], [3.37, 10.364, 7.502], [1.575, 9.504, 13.187], [4.518, 7.212, 8.399], [3.714, 2.834, 6.36], [7.904, 9.909, 15.444], [6.703, 7.128, 14.854], [0.568, 2.029, 16.054], [5.668, 6.55, 13.793], [1.582, 3.087, 10.948], [0.158, 0.067, 9.916], [10.25, 2.685, 12.945], [3.457, 1.497, 5.43], [0.308, 9.852, 22.682], [3.813, 2.078, 22.89], [2.968, 0.233, 18.198], [3.628, 5.653, 12.056], [1.249, 1.111, 19.983], [7.312, 0.606, 24.271], [5.528, 3.357, 21.144], [7.307, 9.851, 22.684], [7.654, 6.363, 19.942], [6.878, 2.51, 14.222], [2.303, 5.824, 20.778], [5.559, 7.012, 24.702], [7.087, 4.6, 20.592], [3.811, 0.604, 24.27], [9.032, 7.548, 19.185], [2.109, 2.083, 18.412], [6.833, 10.221, 17.078], [2.06, 8.443, 23.167], [9.06, 3.196, 23.186], [9.058, 4.57, 24.656], [2.061, 1.756, 24.706], [7.28, 9.894, 20.498], [5.56, 8.442, 23.166], [0.218, 10.058, 20.565], [9.312, 4.867, 16.762], [8.977, 2.249, 18.921], [5.75, 2.467, 18.037], [3.694, 4.271, 20.469], [1.864, 7.357, 19.61], [7.309, 5.862, 24.281], [3.809, 5.863, 24.28], [2.115, 1.569, 12.895], [9.059, 7.011, 24.702], [5.558, 9.817, 24.633], [5.215, 5.353, 19.66], [2.058, 4.57, 24.655], [5.561, 3.194, 23.187], [4.104, 6.832, 14.301], [10.023, 5.933, 15.293], [2.027, 8.851, 20.96], [0.309, 5.862, 24.28], [4.03, 2.494, 19.192], [3.808, 4.602, 22.701], [0.311, 0.606, 24.27], [9.996, 3.966, 18.469], [2.048, 4.07, 18.944], [9.018, 8.677, 20.995], [0.309, 4.604, 22.7], [5.559, 4.57, 24.655], [7.31, 4.604, 22.7], [5.526, 8.69, 17.062], [0.31, 2.081, 22.891], [9.063, 9.815, 24.634], [2.058, 7.012, 24.7], [7.609, 4.504, 15.833], [3.81, 7.326, 22.885], [0.309, 7.325, 22.883], [9.06, 8.441, 23.167], [9.079, 3.576, 20.867], [2.032, 3.234, 21.193], [2.062, 3.194, 23.186], [9.061, 1.754, 24.708], [7.309, 7.325, 22.884], [7.312, 2.08, 22.892], [6.154, 0.676, 19.412], [5.04, 3.867, 16.813], [0.564, 4.462, 20.385], [5.563, 1.755, 24.709], [2.061, 9.817, 24.635], [3.234, 7.336, 18.225], [5.362, 1.081, 16.617], [3.805, 9.851, 22.682], [5.668, 6.326, 17.595], [0.095, 1.568, 17.556], [5.018, 2.808, 11.514], [5.631, 8.906, 20.977], [3.943, 0.147, 20.417], [4.219, 2.69, 14.802], [7.803, 9.13, 18.63], [5.968, 7.096, 12.28], [7.31, 3.579, 18.86], [8.551, 6.698, 17.358], [3.443, 4.261, 10.285], [0.312, 8.757, 18.999], [0.226, 4.698, 13.697], [10.22, 3.326, 15.572], [3.271, 0.35, 14.773], [0.597, 0.825, 14.927], [7.771, 1.545, 17.529], [8.722, 7.836, 15.324], [8.368, 0.772, 13.283], [3.184, 9.151, 16.539]]}, "structure_after_r2SCAN": {"cell_angstrom": [10.5, 10.5, 30.0], "elements": "Si O O O O Si O Si O O O O O O O O Si O O O O Si Si O Si Si Si Si O O O O O O O O O Si O O O Si Si O O O Si O Si Si Si Si O O Si O O O O O O O Si Si O O Si Si O Si O O O O O O O Hf O O O O O O Hf Hf Hf Hf Hf Hf Hf O O Hf Hf Hf Hf Hf Hf Hf Hf Hf Hf O O O O O Hf O O O Hf O O Hf O O O O O O O O O O O O O Hf O O Hf O O O O O Hf O O O O O Ac O O O Ac Ac O O O O Ac O Eu O O O O Eu Ac Ac", "tags": "00000110011001011111111110001000100000011011111001110100100101001111111022111212111212111222212111111221221221112122111222122212221122221112211211111111111111111111", "positions_angstrom": [[9.438, 1.567, 7.427], [3.667, 6.087, 7.586], [10.252, 8.343, 5.807], [7.912, 2.169, 7.58], [0.241, 3.894, 8.708], [1.866, 0.188, 13.809], [5.846, 4.802, 13.866], [0.986, 3.529, 7.335], [6.335, 0.138, 7.342], [7.108, 5.176, 10.816], [6.681, 0.516, 11.602], [3.45, 8.221, 9.11], [4.907, 9.695, 5.45], [-0.005, 0.793, 11.31], [9.073, 8.654, 8.306], [0.951, 8.323, 15.269], [0.849, 8.056, 13.68], [7.743, 2.735, 11.14], [1.496, 5.764, 10.03], [2.591, 4.47, 13.994], [9.808, 7.791, 13.274], [6.539, 6.681, 10.793], [8.219, 4.226, 11.494], [1.707, 6.721, 13.215], [0.074, 5.182, 9.707], [6.342, 1.71, 7.697], [2.511, 9.424, 8.52], [1.383, 8.343, 6.01], [0.162, 6.062, 19.458], [2.467, 2.821, 7.457], [5.47, 8.047, 7.39], [5.261, 2.635, 6.881], [8.3, 4.5, 13.13], [9.355, 0.16, 6.646], [1.267, 4.969, 6.661], [10.402, 2.577, 6.571], [9.43, 6.233, 9.047], [3.481, 10.419, 5.862], [10.253, 1.352, 8.821], [1.736, 10.313, 9.589], [5.387, 6.558, 9.602], [2.72, 5.62, 6.34], [7.21, 3.978, 14.28], [9.724, 4.678, 11.067], [5.953, 1.905, 9.272], [8.997, 0.488, 20.137], [0.858, 2.065, 11.915], [7.583, 8.795, 6.061], [6.082, 9.27, 6.526], [6.259, 1.906, 10.927], [3.114, 5.867, 13.341], [9.15, 7.792, 9.621], [2.229, 6.995, 5.576], [10.062, 9.023, 10.331], [9.071, 9.065, 6.717], [2.196, 9.582, 5.291], [2.14, 2.214, 16.183], [1.453, 8.596, 7.616], [3.56, 4.339, 5.674], [7.718, 7.716, 10.38], [3.37, 10.364, 7.502], [1.474, 9.379, 12.945], [4.518, 7.212, 8.399], [3.714, 2.834, 6.36], [7.969, 9.777, 15.348], [6.863, 6.981, 14.822], [0.569, 1.842, 15.892], [5.787, 6.469, 13.774], [1.566, 3.081, 10.951], [0.152, 0.038, 9.9], [10.213, 2.628, 12.886], [3.457, 1.497, 5.43], [0.374, 9.684, 22.532], [3.878, 1.91, 22.74], [2.952, 0.034, 18.118], [3.799, 5.622, 11.94], [1.085, 1.027, 19.764], [7.376, 0.438, 24.121], [5.579, 3.129, 21.004], [7.372, 9.683, 22.534], [7.754, 6.136, 19.883], [6.903, 2.418, 14.119], [2.382, 5.615, 20.607], [5.624, 6.844, 24.552], [7.143, 4.37, 20.447], [3.876, 0.436, 24.12], [9.095, 7.314, 19.097], [2.133, 1.872, 18.229], [6.849, 10.018, 16.971], [2.125, 8.275, 23.017], [9.125, 3.028, 23.036], [9.123, 4.402, 24.506], [2.126, 1.588, 24.556], [7.331, 9.666, 20.328], [5.625, 8.274, 23.016], [0.249, 9.871, 20.409], [9.423, 4.656, 16.694], [9.053, 2.001, 18.802], [5.819, 2.267, 17.867], [3.765, 4.072, 20.287], [1.911, 7.171, 19.5], [7.374, 5.694, 24.131], [3.874, 5.695, 24.131], [2.093, 1.442, 12.801], [9.124, 6.843, 24.552], [5.623, 9.649, 24.484], [5.317, 5.119, 19.518], [2.123, 4.402, 24.505], [5.626, 3.026, 23.037], [4.214, 6.743, 14.256], [10.269, 5.766, 15.364], [2.063, 8.7, 20.825], [0.374, 5.694, 24.13], [4.083, 2.306, 18.996], [3.873, 4.434, 22.552], [0.376, 0.438, 24.12], [10.08, 3.719, 18.367], [2.113, 3.847, 18.8], [9.085, 8.484, 20.864], [0.374, 4.436, 22.55], [5.624, 4.402, 24.505], [7.375, 4.436, 22.55], [5.574, 8.488, 16.859], [0.375, 1.913, 22.741], [9.128, 9.647, 24.485], [2.124, 6.844, 24.55], [7.712, 4.377, 15.754], [3.875, 7.158, 22.735], [0.374, 7.157, 22.733], [9.125, 8.273, 23.017], [9.149, 3.362, 20.755], [2.131, 3.035, 21.054], [2.127, 3.026, 23.037], [9.126, 1.586, 24.558], [7.374, 7.157, 22.734], [7.377, 1.912, 22.742], [6.198, 0.413, 19.214], [5.152, 3.658, 16.65], [0.644, 4.239, 20.227], [5.628, 1.587, 24.559], [2.126, 9.649, 24.485], [3.221, 7.135, 18.094], [5.403, 0.871, 16.48], [3.87, 9.683, 22.532], [5.801, 6.109, 17.412], [0.104, 1.343, 17.372], [5.013, 2.703, 11.56], [5.687, 8.728, 20.878], [4.008, 0.042, 20.315], [4.262, 2.474, 14.607], [7.839, 8.862, 18.49], [6.054, 7.075, 12.278], [7.391, 3.336, 18.741], [8.628, 6.46, 17.3], [3.489, 4.168, 10.236], [0.346, 8.552, 18.872], [0.302, 4.684, 13.569], [10.236, 3.156, 15.46], [3.241, 0.101, 14.601], [0.548, 0.655, 14.743], [7.831, 1.326, 17.419], [8.948, 7.734, 15.329], [8.395, 0.681, 13.236], [3.218, 8.937, 16.422]]}, "run_times": ["melt and quench of 2 cells with the learned potential PET-MAD, 64 runs (164 atoms): 3,180 to 7,196 s each on 4 vCPUs (AMD EPYC).", "r²SCAN relaxation in VASP, 128 runs (164 atoms): 1,221 to 12,076 s each on 16 vCPUs (AMD EPYC, Intel Xeon).", "HSE06 single point in VASP, 4 runs (164 atoms): 1,514 to 2,201 s each on 16 vCPUs (AMD EPYC)."]}